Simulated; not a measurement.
{"formula": "Co2IrAl3", "space_group": "P4/mmm", "property": "magnetic ground state among collinear orders", "method": {"name": "r²SCAN", "program": "dft", "known_error": "On metals of V to Ni other than oxides and halides in our tests, it told rightly whether a magnet has a net moment or is an antiferromagnet in 82 of 96, made strong magnets' net moments 14% too large on average, and gave moments to 13 of 22 that have no magnetic order. Its competing phases and elements may have used any of our builds. Put on one zero, their energies agreed within 0.13 meV per atom in nine of ten, but about one magnetic run in fifty ended in another state."}, "notes": ["The moments are spins alone, and a site's is that within a sphere whose radius is about 0.4 of its atom's shortest bond.", "The values with spin–orbit coupling rest on a further run, with no atom moved and the spins started along c. All the others leave it out.", "r²SCAN puts the magnetic metals Cr, Fe and Co too low in energy beside many of their compounds, so one that has been made can seem unstable, most of all where that element is among its competing phases.", "Plain r²SCAN's moments in the antiferromagnetic metals that we tested were about right where the measured ones are large, but 1 to 2 μB too high where those are about 2 μB or less. Plain r²SCAN also gives moments, small or large, to many metals that have no magnetic order."], "caution": "Some of these results are doubtful; see the notes after them.", "structure": {"cell": {"a": 2.91, "c": 8.58}, "sites": [["Co", "2g", 0, 0, 0.3395], ["Ir", "1a", 0, 0, 0], ["Al", "1d", 0.5, 0.5, 0.5], ["Al", "2h", 0.5, 0.5, 0.1802]], "relaxed_in": "r²SCAN", "starting_structure": "a calculated one from the Alexandria database"}, "values": {"magnetic_order": "antiferromagnetic", "kind_of_order_is_decided_in_this_method": true, "net_moment_μB_per_formula_unit": 0.0, "site_moments_μB": {"Co": [0.64, -0.64]}, "with_spin_orbit": {"sizes_of_spin_moments_μB": {"Co": 0.64}}, "without_it_on_the_same_k_points": {"sizes_of_spin_moments_μB": {"Co": 0.63}}, "list_of_orders": [{"order": "the ground state's order (spins opposed in all of the Co–Co pairs at 2.76 Å, none at 2.90 Å and 1/5 at 5.81 Å)", "energy_meV_per_magnetic_atom": -22}, {"order": "spins opposed in all of the Co–Co pairs at 2.76 Å, none at 2.90 Å and none at 5.81 Å", "energy_meV_per_magnetic_atom": -22}, {"order": "spins opposed in all of the Co–Co pairs at 2.76 Å, half at 2.90 Å and 1/5 at 5.81 Å", "energy_meV_per_magnetic_atom": -5.0}, {"order": "spins opposed in none of the Co–Co pairs at 2.76 Å, half at 2.90 Å and none at 5.81 Å", "energy_meV_per_magnetic_atom": -3.6}, {"order": "parallel spins (0.5 μB on Co)", "energy_meV_per_magnetic_atom": 0}]}, "ground_state": {"method": "r²SCAN", "program": "dft", "energy_above_hull_meV_per_atom": 17}, "notes_on_the_results": {"notes": ["By their coarse meshes of k-points, the list's energies can be several meV off.", "Spins are opposed in all of the Co–Co pairs at 2.75 Å and in none at 2.91 Å. The spins form alternating (001) layers, 2.8 to 5.8 Å apart.", "This is the lowest state found from 14 collinear starts. The list's distances and energies, per Co, are from rougher runs with fewer k-points, on the structure relaxed from parallel spins. With the two compared states relaxed and with the full k-points, this state lies 21 meV per Co below parallel spins. The list leaves out further states, from −0.9 up."]}}